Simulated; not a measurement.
{"formula": "Rb2KYBr6", "space_group": "P2_1/c", "property": "refractive index and optical absorption", "method": {"name": "r²SCAN+rVV10 by independent particles, moved to HSE06's gap, without excitons, local fields, phonons or spin–orbit coupling", "program": "dft", "known_error": "In our tests on 54 crystals with direct gaps over 1.2 eV, it missed the refractive index measured below the gap by 3% on average, while Abbe numbers were about a quarter too high, and absorption near the edge was often only half the measured."}, "notes": ["The onsets rest on HSE06's gap, which is too narrow in such halides, and leave out excitons, which lower a real edge and so take back part of that error. In our tests on five, that gap lay from 1.5 eV under the measured edge of absorption to 0.3 above it.", "The remaining notes are on the crystal's structure and ground state.", "The gap of a halide in r²SCAN+rVV10 is typically 25 to 35% too narrow, by our tests."], "caution": "Some of these results are doubtful; see the notes after them.", "structure": {"cell": {"a": 7.679, "b": 8.418, "c": 13.543, "beta": 123.5}, "sites": [["Rb", "4e", 0.2164, 0.0863, 0.7509], ["K", "2a", 0, 0, 0], ["Y", "2d", 0.5, 0, 0.5], ["Br", "4e", 0.1489, 0.1723, 0.45], ["Br", "4e", 0.2784, 0.7138, 0.443], ["Br", "4e", 0.3773, 0.0327, 0.2656]], "relaxed_in": "r²SCAN+rVV10", "starting_structure": "a calculated one from the Alexandria database"}, "values": {"refractive_index_at_long_wavelengths": 1.7, "electronic_permittivity": 2.88, "refractive_index_at_589_nm": 1.73, "birefringence_at_long_wavelengths": 0.006, "birefringence_at_589_nm": 0.007, "abbe_number": 34, "onset_of_direct_absorption_at_1_per_μm_eV": 5.89, "onset_above_band_gap_eV": 0.05, "onset_of_direct_absorption_at_10_per_μm_eV": 5.98, "direct_absorption_at_589_nm_per_μm": 0, "efficiency_of_an_ideal_solar_cell_0.5_μm_thick_by_direct_absorption_percent": 0.0}, "ground_state": {"method": "r²SCAN+rVV10", "program": "dft", "energy_above_hull_meV_per_atom": 9, "magnetic_order": "none"}, "notes_on_the_results": {"notes": ["Every transition is moved up by 0.80 eV, which makes the least direct gap 5.86 eV, as in HSE06. That is also its band gap, to within 0.02 eV.", "The transition across r²SCAN+rVV10's least direct gap, at Γ, is weak: its Kane energy 2|p|²/m is 0.04 eV, as a mean over polarisations. The first transition at that point whose mean Kane energy is 1 eV or more lies 0.08 eV higher.", "The polarisations' onsets lie close together: their spread, from where one reaches 1 per μm to where all do, is 0.02 eV.", "Up to 13 eV, the mean ε₂, smoothed by 0.1 eV, has peaks of 4.4 at 6.4 eV, 2.8 at 7.8 eV and 5.4 at 8.8 eV.", "Spin–orbit coupling, which is left out, narrows the least direct gap by 0.18 eV, and may move the onsets by as much."]}, "run_times": {"this_property": ["HSE06 single point with band energies (20 atoms, 8 k-points, bands at 5 k-points): 31 s on 32 vCPUs (Intel Xeon).", "r²SCAN+rVV10 single point with independent-particle optics (20 atoms, 24 k-points, 12-point k-mesh for the optics, 213 bands, k·p interpolation between the k-points): 49 s on 16 vCPUs (Intel Xeon).", "r²SCAN+rVV10 single point with independent-particle optics (20 atoms, 24 k-points, 1 k-point for the optics, 76 empty bands): 28 s on 16 vCPUs (Intel Xeon).", "Together these used 37 vCPU-minutes."]}}